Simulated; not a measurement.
{"formula": "CaPt2Ga2", "space_group": "P4/nmm", "property": "optical response and colour of a metal", "method": {"name": "r²SCAN", "program": "dft", "known_error": "In our tests on 21 metals, its reflectance near 633 nm missed the measured one by 4 percentage points in the median, but by 19 to 28 in copper, TiN and AuAl₂, and in an earlier test by 38 in VN."}, "notes": ["The spectrum is that of independent particles, without local fields or spin–orbit coupling. The free electrons' damping isn't calculated, but taken as 0.1 eV. The transitions between bands are smeared by 0.1 eV, and their lifetimes, which would smooth peaks and dips, are left out.", "A reflectance is a flat surface's at normal incidence, and the colour is that of its mirror reflection in daylight. They and ε are means over polarisations. The film is free-standing and has that mean ε, and the sunlight is AM1.5G. The sphere is far smaller than the wavelength, and a value for a range is a mean over photon energy.", "The lowest plasmon is taken as the first energy at which ε₁ rises through zero with an ε₂ under 2, or under 5 if that zero is sharp. The strongest peak of energy loss can lie far higher. Over 8 eV ε₁ often grazes zero, so the plasmon can be many eV wide, and another zero could have counted. Its energy hasn't been tested against measurement."], "values": {"unscreened_plasma_energy_of_free_electrons_eV": 4.21, "least_unscreened_plasma_energy_over_polarisations_eV": 3.45, "polarisation_of_plasmon_and_onset": "across c", "lowest_plasmon_eV": 13.78, "interband_onset_eV": null, "reflectance_percent": {"450 nm": 55, "550 nm": 69, "633 nm": 69, "650 nm": 69}, "permittivity_at_633_nm": {"ε1": -13, "ε2": 17}, "interband_ε2": {"0.5 eV": 94, "0.75 eV": 63, "1 eV": 46, "1.25 eV": 35, "1.5 eV": 24, "2 eV": 16, "3 eV": 6.9, "5 eV": 6.2}, "plasmonic_quality_−ε1/ε2_at_633_nm": 0.79, "colour_CIELAB": {"L*": 86, "a*": -3, "b*": 11, "C*": 11}, "sunlight_absorbed_by_an_opaque_piece_percent": 33, "daylight_through_a_10_nm_film_percent": 31, "width_of_hyperbolic_range_eV": 0.0, "absorption_of_a_small_sphere_in_water_um2_per_um3": {"400 to 700 nm": 26, "700 to 1350 nm": 4.3}, "mean_interband_ε2_from_800_to_2500_nm": 50}, "structure": {"origin_choice": 2, "cell": {"a": 4.143, "c": 10.811}, "sites": [["Ca", "2c", 0.25, 0.25, 0.2498], ["Pt", "2a", 0.75, 0.25, 0], ["Pt", "2c", 0.25, 0.25, 0.6364], ["Ga", "2b", 0.75, 0.25, 0.5], ["Ga", "2c", 0.25, 0.25, 0.8665]], "relaxed_in": "r²SCAN", "starting_structure": "a calculated one from the Open Quantum Materials Database"}, "ground_state": {"method": "r²SCAN", "program": "dft", "energy_above_hull_meV_per_atom": 0, "magnetic_order": "none"}, "notes_on_the_results": {"notes": ["The free electrons' plasma energy is 4.21 eV (4.5 across c and 3.4 along c). The plasmon is given for light polarised across c, where the crystal conducts best. That polarisation's ε₁ first rises through zero at 4.89 eV, but with an ε₂ of 5.0 that is too damped to count as a plasmon. With such a loss a zero counts only if its width is under a fifth of its energy, and this one's width is more than that energy. The lowest zero that is sharp, or has little loss, is the plasmon at 13.78 eV.", "For light polarised across c, the ε₂ of the transitions between bands is already over 1 at 0.3 eV, the lowest energy that is looked at, so no onset is given. A clear window, in which it stays under 1 just above the plasmon, is looked for only where the plasmon lies under 5 eV.", "At 633 nm, by axis, ε is −10 + 17i across c and −20 + 15i along c. Depending on the polarisation, it reflects 65% across c and 78% along c, a contrast of 13 points.", "Between 0.5 and 5 eV, a small sphere of it in water absorbs with its most prominent peak at 2.95 eV, where its cross-section for each volume is 51 μm² per μm³ and ε is −2.9 + 4.0i. By 5 eV that cross-section has risen further, to 62. The sphere's plasmon needs ε₁ near −3.5 and a small ε₂.", "From 3.26 eV to 4.88 eV, ε₁ is negative for one polarisation and positive for another, and that is the widest of several such stretches. But to count as hyperbolic it has to be larger in size than ε₂ in both, and no such range is 0.05 eV wide. Within that stretch it comes nearest at 3.54 eV, where ε is −2.1 + 7.8i across c and 1.6 + 6.0i along c."]}, "run_times": {"this_property": ["r²SCAN single point with independent-particle optics (10 atoms, 324 k-points, 162-point k-mesh for the optics, 161 bands, k·p interpolation between the k-points): 2.2 min on 4 vCPUs (AMD EPYC)."]}}